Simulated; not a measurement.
{"formula": "PbSe2", "space_group": "Pa-3", "property": "surface energy and band edges", "of": {"face": "(1 1 0)", "termination": "Se, with Pb2Se2 at 0.97 Å beneath it as cut"}, "method": {"name": "r²SCAN+rVV10 on a slab", "program": "dft"}, "notes": ["The cut breaks 11.0 Pb–Se (3.06 Å) bonds per nm², for the two new faces together.", "The slab is bare and stoichiometric. A learned potential (PET-OMat) chose its cut and starting positions, from which r²SCAN+rVV10 relaxed it, with its middle held.", "The values leave out spin–orbit coupling.", "The remaining notes are on the crystal's structure and ground state.", "The ground state's two gaps alone don't show whether spin–orbit coupling has inverted the bands.", "Without spin–orbit coupling, the gap in r²SCAN+rVV10 of a compound of Pb, Bi or Po can be far wider than the real one, as it is in PbTe and Bi₂Te₃.", "With spin–orbit coupling a gap in r²SCAN+rVV10 is usually too narrow, unless the bands are inverted, so it needn't be nearer the real one than the gap without."], "caution": "Some of these results are doubtful; see the notes after them.", "values": {"surface_energy_J_per_m2": null, "ionisation_energy_eV": null, "electron_affinity_eV": null}, "structure": {"cell": {"a": 7.179}, "sites": [["Pb", "4a", 0, 0, 0], ["Se", "8c", 0.4048, 0.4048, 0.4048]], "relaxed_in": "r²SCAN+rVV10", "starting_structure": "a calculated one from the Open Quantum Materials Database", "slab": {"atoms": 36, "thickness_A": 15.2, "surface_cell": {"a": 7.18, "b": 10.15, "gamma": 90.0}}}, "ground_state": {"method": "r²SCAN+rVV10", "program": "dft", "energy_above_hull_meV_per_atom": 67, "magnetic_order": "none"}, "notes_on_the_results": {"notes": ["More than 3.5 Å below the face, neighbouring atoms move 0.6 Å against each other as the slab relaxes, so it may no longer be a piece of this crystal. So its figures are unreliable, and none is given as a value.", "The remaining notes are on the crystal's structure and ground state.", "Another structure of this formula, one from the Materials Project in space group I4/mcm, lies 37 meV per atom below the crystal."], "on_the_method": {"known_error": "None applies, since it gives no value."}}, "run_times": {"this_property": ["The learned potential PET-OMat, first guess at the structure, which DFT may not use (12 atoms): 10 s on 4 vCPUs (AMD EPYC).", "The learned potential PET-OMat, screening and relaxations of candidate slabs, 3 runs (at most 128 atoms): from 1.8 min (1 face) to 7.6 min (9 faces) on 16 vCPUs (AMD EPYC), summing to 15 min.", "r²SCAN+rVV10 relaxation in a fixed cell, 7 runs (cell with vacuum): from 28 s (24 atoms, 16 k-points, 4 steps) to 4.2 min (60 atoms, 9 k-points, 10 steps) on 16 vCPUs (AMD EPYC), summing to 13 min.", "r²SCAN+rVV10 single point, 14 runs: from 15 s (36 atoms, 6 k-points, cell with vacuum) to 97 s (60 atoms, 36 k-points, cell with vacuum) on 16 vCPUs (AMD EPYC), summing to 11 min.", "r²SCAN+rVV10 single point, 4 runs: from 11 s (12 atoms, 81 k-points) to 28 s (24 atoms, 9 k-points, cell with vacuum) on 4 vCPUs (AMD EPYC), summing to 70 s.", "r²SCAN+rVV10 single point with band energies, 3 runs (cell with vacuum): from 54 s (36 atoms, 16 k-points, bands at 16 k-points) to 2.7 min (60 atoms, 9 k-points, bands at 14 k-points) on 16 vCPUs (AMD EPYC), summing to 5.6 min.", "r²SCAN+rVV10 single point with band energies (12 atoms, 54 k-points, bands at 1 k-point): 9 s on 4 vCPUs (AMD EPYC).", "HSE06 single point with band energies (12 atoms, 54 k-points, bands at 2 k-points): 39 s on 16 vCPUs (AMD EPYC).", "HSE06 single point, 3 runs (cell with vacuum): from 99 s (24 atoms, 9 k-points) to 2.5 min (36 atoms, 6 k-points) on 16 vCPUs (AMD EPYC), summing to 6.2 min.", "Together these used 14 vCPU-hours.", "These runs were for 5 cuts of its faces together."]}}